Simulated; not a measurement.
{"formula": "AgCuScF6", "space_group": "C2/c", "property": "dielectric response", "method": {"name": "r²SCAN finite displacements for the vibrations and the Born charges, by forces and Berry phases, and HSE06 perturbation theory for the electronic permittivity, at 0 K, in its magnetic order and averaged over that order's domains", "program": "dft", "known_error": "In our tests of this method on magnetic insulators in which HSE06 gave a value, most of them with a U, the electronic permittivity was typically 5% from the measured one (12 crystals, whose mean errors reached 10%), and the static one typically 7% (15, many measured at room temperature, whose mean errors reached 21%)."}, "notes": ["Perturbation theory here doesn't take r²SCAN with spin, so the electronic permittivity is HSE06's, on the same structure.", "The indices and the reflectance, at normal incidence, hold well below the gap and above the vibrations, and the polarisability is by Clausius and Mossotti's relation. A single permittivity is a mean over directions, and the single index and the reflectance follow from the mean electronic permittivity. The principal indices are listed lowest first, and the birefringence is their spread.", "Tensors have x along a and y in the plane of a and b, and a Born tensor is that of the atom at its site's listed position, with a row for each direction of the field. An element's sites are numbered in the structure's order.", "The listed frequencies are harmonic, at Γ and transverse, with each degenerate set given once. Stability away from Γ wasn't calculated.", "The remaining notes are on the crystal's structure and ground state.", "r²SCAN can choose the wrong magnetic order, or give one to a crystal that really has none."], "caution": "Some of these results are doubtful; see the notes after them.", "structure": {"cell": {"a": 5.603, "b": 9.138, "c": 10.1, "beta": 91.35}, "sites": [["Ag", "4a", 0, 0, 0], ["Cu", "4e", 0, 0.3321, 0.25], ["Sc", "4e", 0, 0.6704, 0.25], ["F", "8f", 0.1294, 0.491, 0.3542], ["F", "8f", 0.1575, 0.1879, 0.8695], ["F", "8f", 0.1822, 0.1855, 0.3462]], "relaxed_in": "r²SCAN", "starting_structure": "a calculated one from the Alexandria database"}, "values": {"static_permittivity": 7.25, "electronic_permittivity": 2.31, "ionic_permittivity": 4.94, "refractive_index": 1.52, "principal_refractive_indices": [1.482, 1.531, 1.549], "birefringence": 0.067, "reflectance_below_the_gap": 0.043, "electronic_polarisability_Å3_per_formula_unit": 9.39, "static_permittivity_tensor": [[8.46, 0, -0.16], [0, 6.51, 0], [-0.16, 0, 6.79]], "electronic_permittivity_tensor": [[2.32, 0, 0.06], [0, 2.4, 0], [0.06, 0, 2.22]], "born_charges_e": [{"site": "Ag", "mean": 1.35, "tensor": [[1.21, -0.03, -0.03], [0.15, 1.43, -0.06], [-0.05, -0.18, 1.43]]}, {"site": "Cu", "mean": 2.02, "tensor": [[2.1, 0, 0.12], [0, 2.41, 0], [0.13, 0, 1.55]]}, {"site": "Sc", "mean": 3.56, "tensor": [[3.81, 0, -0.05], [0, 3.94, 0], [0.2, 0, 2.92]]}, {"site": "F1", "mean": -1.12, "tensor": [[-0.86, 0.03, -0.27], [0.06, -1.58, 0.06], [-0.3, -0.07, -0.91]]}, {"site": "F2", "mean": -1.2, "tensor": [[-1.16, 0.18, 0.02], [0.23, -1.28, 0.5], [-0.02, 0.52, -1.16]]}, {"site": "F3", "mean": -1.15, "tensor": [[-1.53, 0.27, 0.24], [0.28, -1.03, 0.29], [0.17, 0.28, -0.89]]}], "infrared_active_frequencies_cm-1": [63, 67, 70, 85, 86, 92, 106, 108, 142, 162, 168, 180, 191, 196, 231, 265, 266, 280, 351, 356, 397, 402, 432, 433, 457, 485, 514], "permittivity_that_each_adds": [0.93, 0.0, 0.2, 0.34, 0.2, 0.01, 0.24, 0.04, 0.2, 0.13, 0.75, 0.07, 0.13, 0.0, 0.09, 0.0, 0.01, 0.18, 0.04, 0.0, 0.33, 0.43, 0.15, 0.14, 0.0, 0.23, 0.09], "other_optical_frequencies_cm-1": [48, 53, 67, 104, 123, 131, 172, 176, 181, 188, 200, 229, 255, 257, 271, 344, 348, 397, 404, 431, 442, 453, 510, 543], "highest_polar_longitudinal_frequency_cm-1": 599}, "ground_state": {"method": "r²SCAN", "program": "dft", "energy_above_hull_meV_per_atom": 60, "magnetic_order": "antiferromagnetic", "kind_of_order_is_decided_in_this_method": false}, "notes_on_the_results": {"notes": ["Of the 4.94 that the ions add to the mean permittivity, 0.93 comes from the vibration at 63 cm⁻¹ (kinetic energy 64% F and 33% Ag), 0.75 from that at 168 cm⁻¹ (68% F and 22% Cu) and 0.43 from that at 402 cm⁻¹ (73% F, 16% Cu and 12% Sc). The polar vibrations' mean frequency, weighted by what each adds and taken over inverse squares, is 106 cm⁻¹.", "The lowest optical vibration's kinetic energy is 50% F, 31% Cu and 19% Sc, and the highest one's 58% F and 36% Sc.", "Where the gap without exact exchange is narrow or closed, as it is here, HSE06's electronic permittivity can be far off.", "Whether it has a gap depends on its magnetic state, since it is a metal in at least one other that was tried.", "The structure's symmetry forbids piezoelectricity.", "For comparison, the crystal was relaxed again and calculated wholly in PBEsol, with a U of 7 eV on Cu. Its volume there is 0.1% smaller. Its gap on the k-mesh is then 1.14 eV. That gives a mean electronic permittivity of 2.84 and a static one of 8.14, with the lowest vibration at 43 cm⁻¹. That relaxation, and any run in PBEsol with phonons or Berry phases, count in this record's times, but not in its values.", "The remaining notes are on the crystal's structure and ground state.", "The crystal's relaxation began in space group P-31c with 18 atoms in the primitive cell, and didn't keep that symmetry.", "The magnetic order is undecided, since the lowest states are too close to rank with confidence.", "The gap depends on the order: in r²SCAN and on the same k-points, another state, with a net moment of 1.0 μB per formula unit, has a gap that is 0.08 eV narrower.", "Against the structure on which the magnetic orders were first compared, the lowest one's relaxation strains the crystal by up to 4.1% and shifts atoms by up to 0.18 Å.", "Without a U, the gap in r²SCAN of a compound with moments on an open d shell can be several times too narrow."]}, "run_times": {"this_property": ["r²SCAN finite-difference Γ-point phonons with their ground state (18 atoms, 108 k-points, spin-polarised): 71 min on 16 vCPUs (Intel Xeon).", "r²SCAN single point with Berry-phase polarisation, 55 runs (18 atoms, 196 k-points, spin-polarised): 29 s to 2.7 min each on 16 vCPUs, summing to 67 min.", "HSE06 single point (18 atoms, 32 k-points, spin-polarised): 1.9 min on 16 vCPUs (Intel Xeon).", "HSE06 DFPT permittivity and Born charges with their ground state (18 atoms, 32 k-points, further k-points of its own for the field's response, spin-polarised): 11 min on 32 vCPUs (Intel Xeon).", "PBEsol+U single point, 3 runs (spin-polarised): from 18 s (36 atoms, 24 k-points) to 64 s (18 atoms, 180 k-points) on 16 vCPUs (Intel Xeon), summing to 2.0 min.", "PBEsol+U search for the lowest filling of the orbitals (36 atoms, 6 k-points, spin-polarised, light settings): 3.8 min on 4 vCPUs (Intel Xeon).", "PBEsol+U relaxation, 2 runs (36 atoms, spin-polarised): 2.0 min (90 k-points, 2 steps) and 2.4 min (24 k-points, 8 steps) on 16 vCPUs (Intel Xeon).", "PBEsol+U single point with band energies, 2 runs (18 atoms, 180 k-points, spin-polarised): 60 s (bands at 37 k-points) and 90 s (bands at 124 k-points) on 16 vCPUs (Intel Xeon).", "PBEsol+U DFPT Γ-point phonons, permittivity and Born charges with their ground state (18 atoms, 108 k-points, further k-points of its own for the field's response, spin-polarised): 15 min on 16 vCPUs (Intel Xeon).", "Together these used 50 vCPU-hours."]}}